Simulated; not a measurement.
{"formula": "Sr2PN3", "space_group": "Cmce", "property": "Seebeck coefficient against doping and temperature", "of": {"carriers": "holes"}, "method": {"name": "Boltzmann equation at a constant relaxation time, on HSE06's bands with spin–orbit coupling, as our own script fitted them to its levels and r²SCAN's", "program": "The DFT code and BoltzTraP2 26.3.1", "known_error": "In our only tests with gaps over 1 eV in r²SCAN, on three oxides and TiCoSb, whose gaps reach 2.2 eV, it fell short of all 14 measured coefficients, typically by a third. Our checks add no k-points between the lines that a note describes, so a value can occasionally be off by several times what they show, above all where many bands cross near an edge, as in a supercell."}, "notes": ["Each mass is that of one parabolic band with as many holes and the same conductivity or Seebeck coefficient.", "The values without an axis are for grains of all orientations side by side.", "While one sign of carrier conducts, the coefficient depends on how the relaxation time changes with energy, and not on its length. The second set of values has scattering in proportion to the density of states, which in doped crystals missed measurements by more, nearly always falling short, and sometimes had the wrong sign.", "Doping only moves the Fermi level in the static crystal's bands, which is crude at 10²¹ per cm³. Phonon drag and polarons are left out, and whether the crystal can be so doped or so heated isn't calculated.", "The remaining notes are on the crystal's structure and ground state.", "The gap in r²SCAN is typically 20 to 30% too narrow, by our tests."], "structure": {"cell": {"a": 5.357, "b": 10.848, "c": 11.929}, "sites": [["Sr", "8f", 0, 0.0568, 0.1425], ["Sr", "8f", 0, 0.1395, 0.5755], ["P", "8f", 0, 0.2424, 0.3317], ["N", "8e", 0.25, 0.2801, 0.25], ["N", "8f", 0, 0.0947, 0.3591], ["N", "8f", 0, 0.165, 0.9387]], "relaxed_in": "r²SCAN", "starting_structure": "a calculated one from the Alexandria database"}, "values": {"net_doping_per_cm3": [1e+18, 1e+19, 1e+20, 1e+21], "seebeck_coefficient_microvolt_per_K": {"300 K": [533, 337, 164, 59], "600 K": [653, 455, 266, 105], "900 K": [714, 516, 321, 142]}, "seebeck_coefficient_with_scattering_by_density_of_states_microvolt_per_K": {"300 K": [475, 280, 104, 33], "600 K": [569, 372, 183, 53], "900 K": [630, 433, 239, 77]}, "seebeck_coefficient_by_axis_microvolt_per_K": {"a": {"300 K": [536, 340, 169, 67], "600 K": [664, 467, 278, 114], "900 K": [725, 527, 332, 149]}, "b": {"300 K": [518, 322, 141, 42], "600 K": [614, 416, 226, 83], "900 K": [678, 480, 286, 123]}, "c": {"300 K": [null, 351, 179, 47], "600 K": [663, 466, 273, null], "900 K": [713, 515, null, null]}}, "conductivity_over_relaxation_time_1e18_per_ohm_m_s": {"300 K": [0.025, 0.24, 2.4, 24], "600 K": [0.024, 0.24, 2.4, 22], "900 K": [0.022, 0.22, 2.1, 19]}, "conductivity_over_relaxation_time_by_axis_1e18_per_ohm_m_s": {"a": {"300 K": [0.04, 0.4, 4.0, 45], "600 K": [0.041, 0.41, 4.2, 42], "900 K": [0.04, 0.4, 4.0, 37]}, "b": {"300 K": [0.021, 0.21, 1.9, 11], "600 K": [0.016, 0.16, 1.5, 9.6], "900 K": [0.012, 0.12, 1.2, 8.4]}, "c": {"300 K": [null, 0.13, 1.3, 16], "600 K": [0.014, 0.14, 1.4, null], "900 K": [0.013, 0.13, null, null]}}, "fermi_level_below_the_valence_band_top_eV": {"300 K": [-0.09, -0.03, 0.05, 0.21], "600 K": [-0.25, -0.13, 0.0, 0.19], "900 K": [-0.43, -0.26, -0.07, 0.16]}, "conductivity_mass_in_electron_masses": {"300 K": [1.1, 1.2, 1.2, 1.2], "600 K": [1.2, 1.2, 1.2, 1.3], "900 K": [1.3, 1.3, 1.3, 1.5]}, "seebeck_mass_in_electron_masses": {"300 K": [1.4, 1.4, 1.5, 2.0], "600 K": [1.7, 1.7, 1.8, 1.9], "900 K": [1.8, 1.8, 1.9, 1.9]}, "highest_power_factor_over_relaxation_time_1e10_W_per_m_K2_s": {"300 K": 11, "600 K": 26, "900 K": 39}, "doping_at_that_power_factor_per_cm3": {"300 K": 5e+20, "600 K": 6e+20, "900 K": 8e+20}, "seebeck_coefficient_at_that_power_factor_microvolt_per_K": {"300 K": 92, "600 K": 141, "900 K": 161}, "with_a_coefficient_of_at_least_100_microvolt_per_K": {"highest_power_factor_over_relaxation_time_1e10_W_per_m_K2_s": {"300 K": 11}, "doping_at_that_power_factor_per_cm3": {"300 K": 4e+20}, "seebeck_coefficient_at_that_power_factor_microvolt_per_K": {"300 K": 100}}, "gap_of_these_bands_eV": 3.39}, "ground_state": {"method": "r²SCAN", "program": "dft", "energy_above_hull_meV_per_atom": 0, "magnetic_order": "none"}, "notes_on_the_results": {"notes": ["The bands are r²SCAN's, corrected by a fit to HSE06's own levels at 36 k-points. Near the edges the fit misses a point that is left out of it by about 2 meV, on average.", "The bands have a gap of 3.39 eV, against a gap of 2.65 eV in r²SCAN with spin–orbit coupling.", "Within 0.3 eV of their top, the valence bands have maxima at Γ (one valley), at Γ (one valley, 0.13 eV lower) and at a point near k = (0, 0.07, 0.28) (2 valleys, 0.28 eV lower). Here k is in the reciprocal axes of the conventional cell. Valleys with a barrier of under 15 meV between them count as one. Where two bands cross, the interpolation can make the crossing look like a valley.", "The sums count the calculated bands' states within 1.2 eV of the band edges, with BoltzTraP2's limit on the Fermi function's argument (fd._FD_XMAX) set to 60. For the second set, our script finds the mean squared velocity at each energy in bins of 0.005 meV, on up to eight randomly shifted k-meshes.", "BoltzTraP2 interpolated the bands from 392 k-points that symmetry leaves distinct, and misses further points near the edges by about 1 meV. The crystal's lattice planes lie up to 11.9 Å apart, so each k-point near a band edge was put on a line of 12 across the zone, at right angles to those planes. As a check, the sums were repeated with lines of half as many, and with a Fourier series that is smoother from one line to the next, each time with other random shifts. That changes the given tables of Seebeck coefficients and conductivities by 5% or less, with a coefficient's size taken as at least 86 μV/K and at most 500. Any that it changes by over 5%, or doesn't give, is null, as is an axis's coefficient wherever its conductivity is. So is any mass or power factor that rests on one, or itself changes by over 10%, or whose best doping isn't settled.", "The highest power factor is sought among the dopings of 10¹⁷ to 10²¹ per cm³ that give the coefficient the carriers' own sign, and leave the Fermi level within 0.5 eV of the gap. At 300 K its coefficient is under 100 μV/K in size, so the carriers' own conduction of heat would leave a poor thermoelectric."]}, "run_times": {"this_property": ["r²SCAN+SOC single point with band energies, 6 runs (24 atoms, 30 k-points): from 13 s (bands at 6 k-points) to 46 s (bands at 49 k-points) on 16 vCPUs (AMD EPYC), summing to 3.1 min.", "Gaussian-process model of a hybrid's correction to the bands, 3 runs: 1 to 2 s each on 4 vCPUs (Intel Xeon), summing to 4 s.", "HSE06+SOC single point with band energies, 3 runs (24 atoms, 12 k-points, light settings): from 77 s (bands at 9 k-points) to 96 s (bands at 12 k-points) on 32 vCPUs (AMD EPYC), summing to 4.3 min.", "r²SCAN+SOC single point with band energies, 3 runs (24 atoms, 30 k-points, bands at 82 k-points): 96 s to 2.8 min each on 16 vCPUs (Intel Xeon), summing to 6.5 min.", "BoltzTraP2, band interpolation and Boltzmann transport, 3 runs (24 atoms, 15 bands): from 22 s to 29 s (both of those: 392 irreducible k-points) on 4 vCPUs (AMD EPYC), summing to 73 s.", "BoltzTraP2, band interpolation and search for valleys (24 atoms, 15 bands, 152 irreducible k-points): 3 s on 4 vCPUs (AMD EPYC).", "Together these used 4.9 vCPU-hours."]}}